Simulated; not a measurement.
{"subject": "Diffusion of one Mn adatom at an A step (with a square microfacet) of Ir(111)", "series": ["Adatoms at an A step (with a square microfacet) of Ir(111), in which the adatom changes", "Mn adatoms at an A step (with a square microfacet) of metals' close-packed faces, in which the substrate's metal changes"], "substrate": "The cell has Ir₈₀ and one adatom, in 10.84 × 11.18 Å at 90°, and is 24.3 Å high. It was cut from the fcc crystal (a = 3.834 Å in r²SCAN+rVV10), with close-packed rows along x, and its lowest 40 atoms are held. The slab is the vicinal (3 2 2) face, whose straight steps have no kinks and lie only four or five rows apart. The clean slab was relaxed in each semilocal method, also from one random shake, which found nothing lower by over 0.02 eV. No other reconstruction was tried, whatever the real face does.", "method": {"r²SCAN+rVV10": "Plane-wave PAW in the DFT code, with a cutoff of 570 eV (the middle of a smooth one), 3 × 3 k-points centred on Γ, Gaussian smearing of 0.15 eV extrapolated to zero, and a dipole correction. Spin is collinear, with a free moment. Each site and saddle is converged to 0.03 eV/Å on DFT's own forces, and each saddle's DFT curvature along its path is negative or nearly zero, unless a doubt says otherwise. Forces had an SCF tolerance of 1e-6 eV an atom, which is looser than the default. Each energy had the default, and the program's search for lower electronic states.", "PBEsol": "Converged in the same way at its own lattice constant (-0.1%), with a cutoff of 420 eV. Its points began at r²SCAN+rVV10's, and it had no search of its own for other sites or paths.", "RPBE": "Converged in the same way at its own lattice constant (+1.4%), with a cutoff of 420 eV. Its points began at r²SCAN+rVV10's, and it had no search of its own for other sites or paths.", "search": "The learned potential PET-OMat-S v1.0.0, corrected to this case's 26 r²SCAN+rVV10 points, proposed the structures. From 18 unlike places it found 6 sites and traced 4 paths between sites, and 3 exchanges with one surface atom, of which DFT followed the lowest if it came within about 0.6 eV of the hops. Every energy here is DFT's, but which sites a saddle joins, and the stability of each point in other directions, rest on that corrected potential. An exchange that DFT didn't follow can still end far below the adatom's lowest site.", "left_out": "The energies have no zero-point or thermal part, and no spin–orbit coupling. The cell is neutral, and the surface has no defects but those named."}, "known_errors": ["Against 5 measured barriers along steps, r²SCAN+rVV10's median error is 35% (0.27 eV), and against 10 measured Ehrlich–Schwoebel barriers it is 0.15 eV (120% of their mean size), with 0.68 eV the worst. PBEsol's are 39% and 136%, and RPBE's 30% and 98%. Always guessing the median measured value would err by 18% and 0.05 eV (44%), so both miss our marks. It was noticed afterwards that one measured descent probably counts from a trap at the step's brink. Counted so, r²SCAN+rVV10's median error falls to 0.10 eV (85%), which still misses. Real steps have kinks, at which descent can be easier. On flat faces, mostly of metals, r²SCAN+rVV10's barriers have a median error of 26% against 87 measurements, which misses our mark of 20%.", "Against 26 measured adsorption energies of metal atoms, nearly all on metals, r²SCAN+rVV10's median error is 26% (0.53 eV; always guessing the measured median gives 15%), and it binds too strongly in 21. That misses our mark of 10%.", "A harder search from other starts, begun on another potential, was made for 7 random cases of this sort (1 slower one had not ended, and may do worse). It changed none of 27 barriers by over 0.03 eV, and 1 more had a value in only one of the searches. Rearranged structures are only met by chance, and it met one over 0.1 eV below the usual search's lowest in none of those cases.", "In 4 random cases at steps, one more layer with a finer k-mesh and more vacuum changed barriers by a mean of 0.02 eV (4% of their mean size) and at most 0.05 eV, and adsorption energies by a mean of 0.01 eV (1% or less of their mean size) and at most 0.01 eV. It changed one case's Ehrlich–Schwoebel barriers by more, from +0.09 to -0.06 eV by a hop, and from -0.07 to -0.16 by exchange. Wider terraces weren't tried. "], "meanings": "An adsorption energy is from the clean slab and the free atom, and is negative where the atom binds. The terrace's hop runs along the step, between the first and second rows behind the edge's own. A barrier for descending counts from the lowest site at the brink, or from the terrace's if the brink has none. An Ehrlich–Schwoebel barrier is the descent's saddle less that of the terrace's hop. In an exchange the adatom takes the place of an atom of the edge, and pushes it out to the step's foot. Exchange on the terrace and along the foot isn't covered, though on some (100) faces it is the terrace's easier move.", "energies_eV": {"barrier for hopping on the terrace": {"r²SCAN+rVV10": 0.17, "PBEsol": 0.201, "RPBE": 0.167}, "barrier for hopping along the step's foot": {"r²SCAN+rVV10": 0.576, "PBEsol": 0.668, "RPBE": 0.567}, "barrier for descending by a hop": {"r²SCAN+rVV10": 0.265, "PBEsol": 0.349, "RPBE": 0.249}, "Ehrlich–Schwoebel barrier, by a hop": {"r²SCAN+rVV10": 0.202, "PBEsol": 0.19, "RPBE": 0.129}, "energy at the step's foot, from the terrace": {"r²SCAN+rVV10": -1.155, "PBEsol": -1.17, "RPBE": -0.977}, "adsorption energy at the step's foot": {"r²SCAN+rVV10": -5.138, "PBEsol": -5.376, "RPBE": -4.294}}, "agreement_between_methods": ["The barrier for hopping along the step's foot spans 0.101 eV among these 3 methods, or 17% of their mean size.", "The adsorption energy at the step's foot spans 1.082 eV among these 3 methods, or 22% of their mean size.", "They agree on the sign of each energy that more than one of them gives."], "rates_per_second": {"about": "At 25, 100, 250 and 400 °C, for crossing one copy of that saddle from the site that its barrier counts from, by transition-state theory with no tunnelling or recrossing. Every method takes r²SCAN+rVV10's prefactors, which treat the adatom alone, on a held slab, as a quantum harmonic oscillator. The prefactors haven't been checked against measurements, and an error of 0.1 eV in a barrier changes a rate 49-fold at 25 °C and 5.6-fold at 400 °C.", "hopping on the terrace": {"prefactor": "2.4e12, 2.4e12, 2.4e12, 2.4e12 (from vibrations of 3.1, 3.2 and 6.6 THz at the site, and 4.0 and 6.7 THz across the saddle)", "note": "The barrier is under 3 kT from 400 °C in r²SCAN+rVV10 and RPBE. The motion is then no longer by separate hops, and the rate is only a scale.", "r²SCAN+rVV10": "3.2e9, 1.2e10, 5.6e10, 1.3e11", "PBEsol": "9.7e8, 4.7e9, 2.8e10, 7.5e10", "RPBE": "3.6e9, 1.3e10, 5.9e10, 1.4e11", "fastest_over_slowest": "3.8, 2.9, 2.1, 1.8"}, "hopping along the step's foot": {"prefactor": "5.1e12, 5.1e12, 5.0e12, 5.0e12 (from vibrations of 3.8, 4.1 and 5.8 THz at the site, and 2.8 and 6.5 THz across the saddle)", "r²SCAN+rVV10": "9.4e2, 8.4e4, 1.4e7, 2.5e8", "PBEsol": "2.6e1, 4.8e3, 1.9e6, 5.0e7", "RPBE": "1.3e3, 1.1e5, 1.7e7, 2.9e8", "fastest_over_slowest": "51, 23, 9.4, 5.7"}, "descending by a hop": {"prefactor": "2.5e12, 2.5e12, 2.5e12, 2.5e12 (from vibrations of 2.9, 3.0 and 6.5 THz at the site, and 3.6 and 6.4 THz across the saddle)", "r²SCAN+rVV10": "8.3e7, 6.6e8, 6.9e9, 2.6e10", "PBEsol": "3.1e6, 4.8e7, 1.1e9, 6.0e9", "RPBE": "1.5e8, 1.1e9, 9.9e9, 3.4e10", "fastest_over_slowest": "49, 22, 9.2, 5.6"}}, "sites_and_saddles_in_r²SCAN+rVV10": {"terrace site": {"nearest_neighbours_A": "3 Ir at 2.53", "distance_beyond_the_edge's_row_A": -3.01, "height_over_the_edge's_row_A": 2.02, "most_displaced_atom_of_the_slab": "Ir, by 0.07 Å", "adatom's_Bader_charge_e": 0.83, "adatom's_Hirshfeld_moment_muB": 4.43, "cell's_moment_muB": 4.1, "change_in_the_work_function_eV": -0.73, "atoms_around_the_adatom_A": "Mn 0.00 0.00 0.00; Ir 0.00 1.20 -2.22; Ir -1.41 -1.17 -1.75; Ir 1.41 -1.17 -1.75; Ir 0.00 -3.36 -1.38; Ir -2.72 1.15 -2.23; Ir 2.72 1.15 -2.23; Ir 0.00 -0.81 -4.07"}, "saddle on the terrace": {"energy_over_the_terrace_site_eV": 0.17, "nearest_neighbours_A": "2 Ir at 2.46", "distance_beyond_the_edge's_row_A": -3.42, "height_over_the_edge's_row_A": 2.08, "most_displaced_atom_of_the_slab": "Ir, by 0.08 Å", "adatom's_Bader_charge_e": 0.83, "adatom's_Hirshfeld_moment_muB": 4.52, "cell's_moment_muB": 4.2, "change_in_the_work_function_eV": -0.76, "adatom's_rough_share_of_the_motion_along_the_path": 0.98, "atoms_around_the_adatom_A": "Mn 0.00 0.00 0.00; Ir 0.75 0.79 -2.20; Ir -0.68 -1.61 -1.73; Ir -1.99 0.73 -2.17; Ir 2.08 -1.55 -1.72; Ir 0.73 -3.78 -1.35; Ir -3.36 -1.55 -1.76; Ir -0.64 3.06 -2.68; Ir 3.44 0.73 -2.21"}, "site at the brink": {"energy_over_the_terrace_site_eV": 0.107, "nearest_neighbours_A": "3 Ir at 2.53", "distance_beyond_the_edge's_row_A": -0.67, "height_over_the_edge's_row_A": 2.02, "most_displaced_atom_of_the_slab": "Ir, by 0.06 Å", "adatom's_Bader_charge_e": 0.78, "adatom's_Hirshfeld_moment_muB": 4.41, "cell's_moment_muB": 3.69, "change_in_the_work_function_eV": -0.76, "atoms_around_the_adatom_A": "Mn 0.00 0.00 0.00; Ir 0.00 1.20 -2.23; Ir -1.39 -1.08 -1.81; Ir 1.39 -1.08 -1.81; Ir -2.72 1.16 -2.24; Ir 2.72 1.16 -2.24; Ir 0.00 -0.87 -4.05"}, "saddle of the descent by a hop": {"energy_over_the_terrace_site_eV": 0.372, "nearest_neighbours_A": "2 Ir at 2.46", "distance_beyond_the_edge's_row_A": 0.61, "height_over_the_edge's_row_A": 1.98, "most_displaced_atom_of_the_slab": "Ir, by 0.05 Å", "adatom's_Bader_charge_e": 0.72, "adatom's_Hirshfeld_moment_muB": 4.63, "cell's_moment_muB": 4.06, "change_in_the_work_function_eV": -0.86, "adatom's_rough_share_of_the_motion_along_the_path": 0.99, "atoms_around_the_adatom_A": "Mn 0.00 0.00 0.00; Ir -1.39 0.21 -2.02; Ir 1.39 0.21 -2.02; Ir 0.00 2.41 -2.45; Ir 0.00 0.38 -4.27; Ir -1.35 -1.90 -3.70; Ir 1.35 -1.90 -3.71; Ir -2.72 2.42 -2.46; Ir 2.72 2.42 -2.46"}, "site at the step's foot": {"energy_over_the_terrace_site_eV": -1.155, "nearest_neighbours_A": "2 Ir at 2.59, 2 Ir at 2.69, 1 Ir at 2.75", "distance_beyond_the_edge's_row_A": 2.34, "height_over_the_edge's_row_A": 0.05, "most_displaced_atom_of_the_slab": "Ir, by 0.06 Å", "adatom's_Bader_charge_e": 0.9, "adatom's_Hirshfeld_moment_muB": 4.34, "cell's_moment_muB": 3.77, "change_in_the_work_function_eV": -0.3, "atoms_around_the_adatom_A": "Mn 0.00 0.00 0.00; Ir 1.39 0.17 -2.17; Ir -1.39 0.17 -2.17; Ir 1.36 2.27 -0.50; Ir -1.36 2.27 -0.50; Ir 0.00 -2.09 -1.78; Ir 0.00 2.48 -2.74; Ir 2.72 -2.10 -1.83; Ir -2.72 -2.10 -1.83"}, "saddle along the step's foot": {"energy_over_the_terrace_site_eV": -0.579, "nearest_neighbours_A": "1 Ir at 2.44, 1 Ir at 2.78, 2 Ir at 2.79", "distance_beyond_the_edge's_row_A": 2.83, "height_over_the_edge's_row_A": 0.01, "most_displaced_atom_of_the_slab": "Ir, by 0.13 Å", "adatom's_Bader_charge_e": 0.91, "adatom's_Hirshfeld_moment_muB": 4.49, "cell's_moment_muB": 4.23, "change_in_the_work_function_eV": -0.39, "adatom's_rough_share_of_the_motion_along_the_path": 0.98, "atoms_around_the_adatom_A": "Mn 0.00 0.00 0.00; Ir 0.00 0.71 -2.34; Ir 0.00 2.72 -0.57; Ir -1.36 -1.60 -1.84; Ir 1.36 -1.60 -1.84; Ir -2.72 0.67 -2.22; Ir 2.72 0.67 -2.22; Ir -2.71 2.75 -0.56; Ir 2.71 2.75 -0.56; Ir 0.00 -3.93 -1.41"}}, "clean_surface": {"work_function_eV": {"r²SCAN+rVV10": 5.49, "PBEsol": 5.48, "RPBE": 5.22}}, "free_atom": {"moment_muB": {"r²SCAN+rVV10": 5.0, "PBEsol": 5.0, "RPBE": 5.0}}, "run_times": ["r²SCAN+rVV10 relaxation of a bulk metal in the DFT code (1 atoms): 12 s on 8 vCPUs (AMD EPYC).", "r²SCAN+rVV10 relaxation of a clean slab (80 atoms): 1,100 s on 16 vCPUs (AMD EPYC).", "search for sites and paths on the learned potential PET-OMat-S v1.0.0 (81 atoms): 197 s on 8 vCPUs (AMD EPYC).", "r²SCAN+rVV10 single points that steer the search in the DFT code, 6 runs (81 atoms): 15 to 23 s each on one H100.", "search for sites and paths on the learned potential PET-OMat-S v1.0.0, corrected to the DFT points so far, 2 runs (81 atoms): 154 to 195 s each on 8 vCPUs (AMD EPYC, Intel Xeon).", "r²SCAN+rVV10 points that settle a minimum, and its search for lower states, in the DFT code, 3 runs (81 atoms): 50 to 51 s each on one H100.", "r²SCAN+rVV10 points that settle a saddle, and its search for lower states, in the DFT code, 3 runs (81 atoms): 60 to 85 s each on one H100.", "r²SCAN+rVV10 single point of a clean slab, with the search for lower states, in the DFT code (80 atoms): 826 s on 16 vCPUs (AMD EPYC).", "r²SCAN+rVV10 states of a free atom in the DFT code (1 atoms): 38 s on 8 vCPUs (AMD EPYC).", "r²SCAN+rVV10 single points for the adatom's vibrations in the DFT code, 6 runs (81 atoms): 49 to 58 s each on one H100.", "PBEsol relaxation of a bulk metal in the DFT code (1 atoms): 8 s on 8 vCPUs (AMD EPYC).", "PBEsol relaxation of a clean slab, 2 runs (80 atoms): 39 to 290 s each on 16 vCPUs (AMD EPYC).", "PBEsol single point of a clean slab, with the search for lower states, in the DFT code (80 atoms): 305 s on 16 vCPUs (AMD EPYC).", "PBEsol states of a free atom in the DFT code (1 atoms): 10 s on 8 vCPUs (AMD EPYC).", "PBEsol points that settle a minimum, and its search for lower states, in the DFT code, 3 runs (81 atoms): 29 to 35 s each on one H100.", "PBEsol points that settle a saddle, and its search for lower states, in the DFT code, 3 runs (81 atoms): 36 to 64 s each on one H100.", "RPBE relaxation of a bulk metal in the DFT code (1 atoms): 9 s on 8 vCPUs (AMD EPYC).", "RPBE relaxation of a clean slab, 2 runs (80 atoms): 39 to 423 s each on 16 vCPUs (AMD EPYC).", "RPBE single point of a clean slab, with the search for lower states, in the DFT code (80 atoms): 300 s on 16 vCPUs (AMD EPYC).", "RPBE states of a free atom in the DFT code (1 atoms): 13 s on 8 vCPUs (AMD EPYC).", "RPBE points that settle a minimum, and its search for lower states, in the DFT code, 3 runs (81 atoms): 30 to 57 s each on one H100.", "RPBE points that settle a saddle, and its search for lower states, in the DFT code, 3 runs (81 atoms): 36 to 47 s each on one H100."]}